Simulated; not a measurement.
{"formula": "GaS", "space_group": "R3m", "property": "lattice thermal conductivity", "of": {"temperature_K": 300}, "method": {"name": "the phonons' Boltzmann equation with three-phonon, four-phonon and isotope scattering, and wave-like tunnelling between branches, on forces from r²SCAN+rVV10", "program": "The DFT code, phono3py 4.13 and FourPhonon 1.3, with our own scripts for the force constants", "known_error": "In our test of r²SCAN+rVV10 near 300 K on 14 crystals of layers or chains, and none of molecules, it was typically a factor of 1.4 from the measured value, and mostly too high."}, "notes": ["The conductivity is a mean over directions, for the perfect lattice as it is at 0 K, whether or not that survives to this temperature.", "The force constants were fitted to the forces in 150 randomly displaced supercells, with Born charges found by perturbation theory with r²SCAN.", "Across weak bonds the value is the least sure: in three layered crystals, other random supercells moved it by 11 to 24%, and the ratio of the best direction to the worst by up to 37%.", "The strongest bonds set the cubic forces' share, which says little of a loosely held atom.", "The carriers' medians are weighted by the heat that each mode carries, and that of the free path needn't be the product of the other two. These medians follow whichever modes still carry the heat, so more scattering can raise them.", "The carriers' speed along a direction is only its part that way, and the figures that name no direction are of the mean.", "Branches are counted from the lowest at each wavevector.", "The phonons' mesh has 3,969 wavevectors, and a listed mode's share of the heat is that of all its equivalent wavevectors together. The modes nearest Γ also stand for the longer waves that the mesh misses, so their shares, and those of the lowest frequencies, depend on the mesh.", "The grains' walls are taken to scatter every phonon. The values by axis within one grain have the bulk crystal's tunnelling.", "An element's sites are numbered in the order in which the structure lists them.", "Wavevectors q are in the reciprocal axes of the conventional cell.", "The remaining notes are on the crystal's structure and ground state.", "The gap in r²SCAN+rVV10 is typically 20 to 30% too narrow, by our tests."], "values": {"conductivity_W_per_m_K": 27, "conductivity_by_axis_W_per_m_K": {"a": 40, "b": 40, "c": 2.5}, "isotopically_pure_conductivity_W_per_m_K": 29, "conductivity_in_100_nm_grains_W_per_m_K": 12, "conductivity_by_axis_within_one_100_nm_grain_W_per_m_K": {"a": 18, "b": 18, "c": 0.95}, "frequency_below_which_heat_is_carried_in_100_nm_grains_cm-1": {"50%": 88, "90%": 145}, "percent_of_heat_by_the_lowest_three_branches_in_100_nm_grains": 63, "lattice_thermal_diffusivity_mm2_per_s": 16, "isochoric_heat_capacity_MJ_per_m3_K": 1.72, "heat_carriers": {"median_free_path_nm": 120, "median_speed_km_per_s": 2.6, "median_lifetime_ps": 41, "percent_of_heat_capacity_that_carries_half_the_heat": 3.0}, "heat_carriers_along_the_best_direction": {"median_speed_km_per_s": 2.2, "median_lifetime_ps": 40, "percent_of_heat_capacity_that_carries_half_the_heat": 2.0}, "heat_carriers_along_the_worst_direction": {"median_speed_km_per_s": 1.5, "median_lifetime_ps": 74, "percent_of_heat_capacity_that_carries_half_the_heat": 0.11}, "frequency_below_which_heat_is_carried_cm-1": {"50%": 72, "90%": 133}, "percent_of_heat_by_frequency_cm-1": {"0 to 20": 6, "20 to 40": 18, "40 to 60": 16, "60 to 80": 18, "80 to 100": 16, "100 to 120": 11, "120 to 140": 9, "140 to 160": 5, "over 160": 3}, "percent_of_heat_by_branch": {"1": 17, "2": 26, "3": 32, "4": 10, "5": 14, "6": 1, "7 to 12": 2}, "modes_that_carry_the_most_heat": [{"branch": 3, "at": "q = (1/21, 0, 0)", "equivalent_wavevectors": 6, "frequency_cm-1": 29, "speed_km_per_s": 5.5, "lifetime_ps": 190, "percent_of_heat": 3.2}, {"branch": 3, "at": "q = (0, 1/21, 1/3)", "equivalent_wavevectors": 6, "frequency_cm-1": 30, "speed_km_per_s": 5.2, "lifetime_ps": 210, "percent_of_heat": 2.7}, {"branch": 2, "at": "q = (1/21, 0, 0)", "equivalent_wavevectors": 6, "frequency_cm-1": 17, "speed_km_per_s": 3.3, "lifetime_ps": 310, "percent_of_heat": 1.9}, {"branch": 3, "at": "q = (1/21, 0, 1/3)", "equivalent_wavevectors": 6, "frequency_cm-1": 31, "speed_km_per_s": 5.3, "lifetime_ps": 130, "percent_of_heat": 1.7}, {"branch": 3, "at": "q = (1/21, 1/21, 1/3)", "equivalent_wavevectors": 12, "frequency_cm-1": 49, "speed_km_per_s": 4.9, "lifetime_ps": 74, "percent_of_heat": 1.4}, {"branch": 2, "at": "q = (1/21, 0, 1/3)", "equivalent_wavevectors": 6, "frequency_cm-1": 18, "speed_km_per_s": 3.0, "lifetime_ps": 230, "percent_of_heat": 1.0}, {"branch": 3, "at": "q = (1/21, 1/21, 0)", "equivalent_wavevectors": 6, "frequency_cm-1": 48, "speed_km_per_s": 5.0, "lifetime_ps": 83, "percent_of_heat": 0.9}, {"branch": 3, "at": "q = (1/21, 1/21, 2/3)", "equivalent_wavevectors": 12, "frequency_cm-1": 50, "speed_km_per_s": 4.7, "lifetime_ps": 52, "percent_of_heat": 0.8}], "heat_capacity_weighted_anharmonic_linewidth_percent_of_frequency": 0.47, "cubic_forces_at_classical_thermal_displacements_percent_of_harmonic": 17, "four_phonon_percent_of_heat_carrying_phonons_scattering": 11, "tunnelling_percent_of_conductivity": 0}, "measured": ["Measured on GaS (P63/mmc): thermal conductivity 10 W/(m K) (single crystal, in the basal plane, 295 K, steady-state heat flow)."], "structure": {"cell": {"a": 3.58, "c": 23.282}, "sites": [["Ga", "3a", 0, 0, 0], ["Ga", "3a", 0, 0, 0.1047], ["S", "3a", 0, 0, 0.2874], ["S", "3a", 0, 0, 0.484]], "relaxed_in": "r²SCAN+rVV10", "starting_structure": "a calculated one from the Alexandria database"}, "ground_state": {"method": "r²SCAN+rVV10", "program": "dft", "energy_above_hull_meV_per_atom": 0, "magnetic_order": "none"}, "notes_on_the_results": {"notes": ["The conductivity would be 15% higher without four-phonon scattering, and 14% lower in the relaxation-time approximation.", "Our own correction for the longest sound waves, which phono3py's mesh samples poorly, gives 6% of the conductivity.", "By the fitted force constants, the lowest optical mode at Γ is 75 cm⁻¹, moving the atoms mostly perpendicular to c, with 72% of its kinetic energy on Ga (36% on Ga1 and 36% on Ga2) and 28% on S (14% on S2 and 14% on S1); and the lowest mode of the waves that double the cell, at q = (0, 0, 3/2), is 23 cm⁻¹, moving the atoms mostly perpendicular to c, with 69% of its kinetic energy on Ga (36% on Ga1 and 34% on Ga2) and 31% on S (16% on S1 and 15% on S2). Under 40 cm⁻¹ the fit can be off by tens of cm⁻¹, and can hide a weak instability.", "A separate calculation of its harmonic spectrum, by frozen waves, found no imaginary mode at its own wavevectors."]}, "run_times": {"this_property": ["Drawing of randomly displaced supercells: 1 s on 4 vCPUs (Intel Xeon).", "r²SCAN+rVV10 single point, 40 runs: from 7 s (28 atoms, 12 k-points) to 19 s (32 atoms, 24 k-points) on 16 vCPUs, summing to 7.2 min.", "r²SCAN+rVV10 single point, 114 runs: from 9 s (20 atoms, 12 k-points) to 33 s (24 atoms, 15 k-points) on 4 vCPUs (AMD EPYC), summing to 35 min.", "r²SCAN DFPT permittivity and Born charges with their ground state (4 atoms, 242 k-points, 512-point k-mesh for the density and further k-points of its own for the field's response): 40 s on 4 vCPUs (AMD EPYC).", "phono3py and FourPhonon, phonon Boltzmann transport with three-phonon scattering and randomly sampled four-phonon processes, after a fit of force constants to given forces (4 atoms, 3,969 three-phonon q-points): 6.3 min on 16 vCPUs (AMD EPYC).", "Together these used 6.0 vCPU-hours."]}}